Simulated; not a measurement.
{"formula": "Pr2GeBr2", "space_group": "P-3m1", "property": "refractive index and optical absorption", "method": {"name": "r²SCAN+rVV10 by independent particles, moved to HSE06's gap, without excitons, local fields, phonons or spin–orbit coupling", "program": "our DFT code", "known_error": "We have no test with 4f electrons held in the core, and in our tests on 54 other crystals with direct gaps over 1.2 eV, it missed the refractive index measured below the gap by 3% on average."}, "notes": ["Local fields would lower the index and the absorption most for light polarised perpendicular to its layers. In our tests on four layered semiconductors, that index less the one within the layers was 0.2 to 0.6 too high, so a large birefringence may be half the real one, and a small one many times too small or of the wrong sign. The 4f electrons of Pr are held in the core, so every transition from or to them is missing, and the real crystal can absorb light below these onsets.", "The onsets share the error of HSE06's gap. In our tests on six semiconductors with 4f electrons in the core, HSE06's gap was narrower than the measured one, mostly an edge of absorption, by 0.35 eV on average and by up to 0.6.", "The remaining notes are on the crystal's structure and ground state.", "Pr is calculated as trivalent, with its 4f electrons held in the core, so their moment and levels are left out. Its PAW file is pslibrary's, regenerated with an added f projector that was set by agreement with VASP."], "caution": "Some of these results are doubtful; see the notes after them.", "structure": {"cell": {"a": 4.317, "c": 9.927}, "sites": [["Pr", "2d", "1/3", "2/3", 0.1694], ["Ge", "1a", 0, 0, 0], ["Br", "2d", "1/3", "2/3", 0.6514]], "relaxed_in": "r²SCAN+rVV10", "starting_structure": "a calculated one, made by putting other elements into a structure from the Materials Project or the Crystallography Open Database and relaxing it with the learned potential PET-OMat"}, "values": {"refractive_index_at_long_wavelengths": 3.61, "electronic_permittivity": 13.1, "refractive_index_at_589_nm": 2.23, "refractive_index_at_589_nm_by_polarisation": {"across c": 1.72, "along c": 3.3}, "birefringence_at_long_wavelengths": 1.183, "birefringence_at_589_nm": 1.576, "abbe_number": null, "onset_of_direct_absorption_at_1_per_μm_eV": 0.72, "onset_above_band_gap_eV": 0.28, "onset_of_direct_absorption_at_10_per_μm_eV": 0.79, "direct_absorption_at_589_nm_per_μm": 32, "efficiency_of_an_ideal_solar_cell_0.5_μm_thick_by_direct_absorption_percent": 10.0}, "ground_state": {"method": "r²SCAN+rVV10", "program": "our DFT code", "energy_above_hull_meV_per_atom": 0, "magnetic_order_without_4f_moments": "none"}, "notes_on_the_results": {"notes": ["Every transition is moved up by 0.21 eV, which makes the least direct gap 0.72 eV, as in HSE06. The band gap in HSE06 is 0.43 eV, and without phonons nothing is absorbed between the two.", "The transition across r²SCAN+rVV10's least direct gap, at M, is allowed: its Kane energy 2|p|²/m is 1.30 eV, as a mean over polarisations (2.0 across c and 0.00 along c).", "Some polarisation reaches 1 per μm at 0.72 eV, and at 1.17 eV all of them do, a spread of 0.45 eV. By axis, it is first reached at 0.72 eV across c and 1.17 eV along c.", "Up to 8 eV, the mean ε₂, smoothed by 0.1 eV, has peaks of 15 at 0.9 eV, 7.8 at 4.8 eV and 8.1 at 6.7 eV.", "Light of 589 nm lies above the direct gap, so the index there is the real part of a complex one, which we haven't tested and which can change fast with the wavelength. The mean index doesn't rise from 656 nm to 486, where it is 2.66 and 2.07, so it has no Abbe number.", "Sunlight (AM1.5G) offers 66.8 mA/cm² above the band gap of 0.43 eV, of which a film 500 nm thick on a mirror, with no reflection at its front, absorbs 59.7 by direct transitions. With only the radiative loss of a perfect absorber with that gap, a film's efficiency would be 10.0%.", "Where absorption is strong near so narrow a direct gap, a small error in that gap changes the index greatly, even at long wavelengths. So the index, the permittivity and any birefringence may be far off.", "The remaining notes are on the crystal's structure and ground state.", "In r²SCAN+rVV10, a gap as narrow as this crystal's is often half the real one, or less."]}, "run_times": {"this_property": ["Our DFT code, HSE06 single point with band energies, 2 runs (5 atoms, 144 k-points): 83 s (bands at 4 k-points) and 2.2 min (bands at 6 k-points) on 16 vCPUs (Intel Xeon).", "Our DFT code, r²SCAN+rVV10 single point with independent-particle optics (5 atoms, 243 k-points, 64 bands, k·p interpolation between the k-points): 29 s on 4 vCPUs (Intel Xeon).", "Our DFT code, r²SCAN+rVV10 single point with independent-particle optics (5 atoms, 243 k-points, 1 k-point for the optics, 19 empty bands): 20 s on 4 vCPUs (Intel Xeon).", "Together these used 61 vCPU-minutes."]}}